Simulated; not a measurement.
{"formula": "Ca6Bi3O", "space_group": "Cmc2_1", "property": "magnetic ground state among collinear orders", "method": {"name": "r²SCAN+rVV10", "program": "dft", "known_error": "On metals with no moment on V to Ni or in an f shell in our tests, it told rightly whether a magnet has a net moment or is an antiferromagnet in 4 of 7, gave moments to 7 of 18 that have no magnetic order, and made weak magnets' moments several times too large. Its competing phases and elements may have used any of our builds. Put on one zero, their energies agreed within 0.13 meV per atom in nine of ten, but about one magnetic run in fifty ended in another state."}, "notes": ["The moments are spins alone, and a site's is that within a sphere whose radius is about 0.4 of its atom's shortest bond.", "A label such as Ca4 counts that element's sites, in the structure's order.", "The values with spin–orbit coupling rest on a further run, with no atom moved and the spins started along c. All the others leave it out.", "The polarisation is averaged over about 0.1 eV."], "caution": "Some of these results are doubtful; see the notes after them.", "structure": {"cell": {"a": 12.204, "b": 14.95, "c": 7.232}, "sites": [["Ca", "4a", 0, 0.0524, 0], ["Ca", "4a", 0, 0.2179, 0.4236], ["Ca", "8b", 0.1427, 0.2579, 0.9844], ["Ca", "8b", 0.1555, 0.4807, 0.4339], ["Bi", "4a", 0, 0.3813, 0.7172], ["Bi", "8b", 0.1782, 0.1064, 0.6616], ["O", "4a", 0, 0.1895, 0.1203]], "relaxed_in": "r²SCAN+rVV10", "starting_structure": "a calculated one from the Alexandria database"}, "values": {"magnetic_order": "ferromagnetic", "kind_of_order_is_decided_in_this_method": false, "net_moment_μB_per_formula_unit": 0.57, "magnetisation_T": 0.02, "site_moments_μB": {"Ca4": 0.03}, "spin_polarisation_at_fermi_level_percent": 13, "with_spin_orbit": {"net_spin_moment_μB_per_formula_unit": 0.66}, "without_it_on_the_same_k_points": {"net_spin_moment_μB_per_formula_unit": 0.66}, "list_of_orders": [{"order": "parallel spins", "energy_meV_per_magnetic_atom": 0}, {"order": "no moments", "energy_meV_per_magnetic_atom": 6.6}]}, "ground_state": {"method": "r²SCAN+rVV10", "program": "dft", "energy_above_hull_meV_per_atom": 160}, "notes_on_the_results": {"notes": ["By their coarse meshes of k-points, the list's energies can be several meV off.", "The magnetic order is undecided, since a rougher run with opposed spins, which are slight within the atomic spheres, ended near or below parallel spins and wasn't followed up. The values are for the lowest of the other states. DFT often gives a metal weak moments that the real one lacks, so this one's may not be real.", "No state is clearly lower than this one, of those found from seven collinear starts. The list's distances and energies, per magnetic atom, are from rougher runs with fewer k-points, on the structure relaxed from parallel spins. With the two compared states relaxed and with the full k-points, the best other state lies 5.7 meV per magnetic atom higher. Most of the moment lies outside the spheres of the atoms that count as magnetic, so these energies aren't couplings between those atoms' spins. One rougher run, whose opposed spins are slight within the atomic spheres, ended 1.0 meV per magnetic atom below parallel spins, and isn't counted among the other states. So parallel spins may lead by less or not at all. The atoms that count as magnetic here are half of the Ca."]}}